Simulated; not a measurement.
{"series": "added I, on bare RuAl(110)", "what_changes": "the coverage", "about": "These values are gathered from the members' own records, and the series may have further members that aren't given here. A pair of members is compared in the methods that have both. The methods disagree on it if two put it in opposite orders, each by more than any stated margin, and it's otherwise too close to tell if one is within that margin. Signs are counted likewise. A percentage is null where the mean size is within the margin. Agreement between methods doesn't show that they're right.", "quantities": [{"quantity": "the mean energy of 1/2 I₂(g) → I(surface), in eV", "methods_and_checks": ["r²SCAN+rVV10, on the lowest structures that a search on learned potentials and DFT's relaxations found. A mean or a change counts from the starting surface. RPBE and rev-vdW-DF2 are single points on the r²SCAN+rVV10 structures and lattice, and of those only rev-vdW-DF2 has dispersion. The cell keeps the untreated lattice, so a modified layer can be strained. Energies have no zero-point, thermal or spin–orbit terms, and none is a barrier. Against measurements, r²SCAN+rVV10 overbound atoms on metals by a mean 12% of their bonds (28% for halogens), where RPBE erred by 5%, and its shifts of levels were off by 38%. Both missed our marks."], "members": [{"member": "1.0 per nm², or 1/8 for each (1×1) cell of the unreconstructed face", "note": "The added atoms lie on the surface, and break none of its back bonds. Its own record lists a doubt.", "r²SCAN+rVV10": -2.32, "RPBE": -1.65, "rev-vdW-DF2": -2.13}, {"member": "4.0 per nm², or 1/2 for each (1×1) cell of the unreconstructed face", "note": "The added atoms lie on the surface, and break none of its back bonds. Its own record lists a doubt.", "r²SCAN+rVV10": -2.37, "RPBE": -1.63, "rev-vdW-DF2": -2.16}, {"member": "8.0 per nm², or 1 for each (1×1) cell of the unreconstructed face", "note": "The added atoms lie on the surface, and break none of its back bonds. Its own record lists a doubt.", "r²SCAN+rVV10": -1.87, "RPBE": -1.0, "rev-vdW-DF2": -1.66}, {"member": "12.0 per nm², or 3/2 for each (1×1) cell of the unreconstructed face", "note": "Back bonds broken in the cell: 11. Added atoms that lie beneath a neighbour: 2. Atoms other than H, N, O, S and halogens that lie over 1.2 Å from the starting places that they best match: 1 Al (up to 7.8 Å; 1 lifted by over 1.5 Å, and at most 6.4) and 1 Ru (up to 6.6 Å; 1 lifted by over 1.5 Å, and at most 2.2). New bonds among the surface's own atoms: 2 Al–Ru. Its own record lists a doubt.", "r²SCAN+rVV10": -1.4, "RPBE": -0.73, "rev-vdW-DF2": -1.24}], "agreement": {"margin": 0.03, "all methods": {"on_each_member's_sign": {"agree": 4, "disagree": 0}, "on_each_pair's_order": {"agree": 5, "disagree": 0, "too_close_to_tell": 1}}, "RPBE against r²SCAN+rVV10": {"on_each_member's_sign": {"agree": 4, "disagree": 0}, "on_each_pair's_order": {"agree": 5, "disagree": 0, "too_close_to_tell": 1}, "mean_difference": 0.738, "mean_absolute_difference_as_percent_of_the_mean_size": 37.1, "mean_absolute_difference_in_changes_between_members_as_percent_of_their_mean_size": 19.9}, "rev-vdW-DF2 against r²SCAN+rVV10": {"on_each_member's_sign": {"agree": 4, "disagree": 0}, "on_each_pair's_order": {"agree": 5, "disagree": 0, "too_close_to_tell": 1}, "mean_difference": 0.193, "mean_absolute_difference_as_percent_of_the_mean_size": 9.7, "mean_absolute_difference_in_changes_between_members_as_percent_of_their_mean_size": 5.1}}}, {"quantity": "the change of the work function, in eV", "methods_and_checks": [{"for": ["1.0 per nm², or 1/8 for each (1×1) cell of the unreconstructed face", "4.0 per nm², or 1/2 for each (1×1) cell of the unreconstructed face", "8.0 per nm², or 1 for each (1×1) cell of the unreconstructed face"], "about": "r²SCAN+rVV10, on the lowest structures that a search on learned potentials and DFT's relaxations found. A mean or a change counts from the starting surface. RPBE and rev-vdW-DF2 are single points on the r²SCAN+rVV10 structures and lattice, and of those only rev-vdW-DF2 has dispersion. The cell keeps the untreated lattice, so a modified layer can be strained. Energies have no zero-point, thermal or spin–orbit terms, and none is a barrier. Against measurements, r²SCAN+rVV10 overbound atoms on metals by a mean 12% of their bonds (28% for halogens), where RPBE erred by 5%, and its shifts of levels were off by 38%. Both missed our marks."}, {"for": ["12.0 per nm², or 3/2 for each (1×1) cell of the unreconstructed face"], "about": "r²SCAN+rVV10, on the lowest structures that a search on learned potentials and DFT's relaxations found. A mean or a change counts from the starting surface. RPBE and rev-vdW-DF2 are single points on the r²SCAN+rVV10 structures and lattice, and of those only rev-vdW-DF2 has dispersion. The cell keeps the untreated lattice, so a modified layer can be strained. Energies have no zero-point, thermal or spin–orbit terms, and none is a barrier. Against measurements, r²SCAN+rVV10 overbound atoms on metals by a mean 12% of their bonds (28% for halogens), where RPBE erred by 5%, and its shifts of levels were off by 38%. Both missed our marks. A rebuilt layer's shift of levels depends on the structure that its search ended in, which all the methods share. In 76 such layers a second search moved it by a mean 22% (0.24 eV) in r²SCAN+rVV10, and by up to 2 eV, with a change of sign. It moved 78 plain overlayers' shifts by a mean 4%, and seven of those by 0.05 to 0.5 eV."}], "members": [{"member": "1.0 per nm², or 1/8 for each (1×1) cell of the unreconstructed face", "note": "Its own record lists a doubt.", "r²SCAN+rVV10": -0.05, "RPBE": -0.03, "rev-vdW-DF2": -0.06}, {"member": "4.0 per nm², or 1/2 for each (1×1) cell of the unreconstructed face", "note": "Its own record lists a doubt.", "r²SCAN+rVV10": -0.15, "RPBE": -0.17, "rev-vdW-DF2": -0.24}, {"member": "8.0 per nm², or 1 for each (1×1) cell of the unreconstructed face", "note": "Its own record lists a doubt.", "r²SCAN+rVV10": -0.68, "RPBE": -0.68, "rev-vdW-DF2": -0.69}, {"member": "12.0 per nm², or 3/2 for each (1×1) cell of the unreconstructed face", "note": "Its own record lists a doubt.", "r²SCAN+rVV10": 1.09, "RPBE": 1.03, "rev-vdW-DF2": 0.91}], "agreement": {"margin": 0.03, "all methods": {"on_each_member's_sign": {"agree": 3, "disagree": 0, "too_close_to_tell": 1}, "on_each_pair's_order": {"agree": 6, "disagree": 0}}, "RPBE against r²SCAN+rVV10": {"on_each_member's_sign": {"agree": 3, "disagree": 0, "too_close_to_tell": 1}, "on_each_pair's_order": {"agree": 6, "disagree": 0}, "mean_difference": -0.015, "mean_absolute_difference_as_percent_of_the_mean_size": 5.1, "mean_absolute_difference_in_changes_between_members_as_percent_of_their_mean_size": 4.8}, "rev-vdW-DF2 against r²SCAN+rVV10": {"on_each_member's_sign": {"agree": 4, "disagree": 0}, "on_each_pair's_order": {"agree": 6, "disagree": 0}, "mean_difference": -0.0725, "mean_absolute_difference_as_percent_of_the_mean_size": 14.7, "mean_absolute_difference_in_changes_between_members_as_percent_of_their_mean_size": 10.9}}}, {"quantity": "the energy to take off Ru(g), in eV", "methods_and_checks": ["r²SCAN+rVV10. Each value is one local removal from the lowest structure that a search found, with ligands from within 5 Å. What stays behind was only relaxed, so a value is an upper bound, and can jump by several eV between members with the atom that was within reach and how well its hole heals. All the methods share those structures, so their agreement doesn't make such a jump a trend in etching. None has been checked against a measurement. RPBE and rev-vdW-DF2 are single points on the r²SCAN+rVV10 structures and lattice, and of those only rev-vdW-DF2 has dispersion. The cell keeps the untreated lattice, so a modified layer can be strained. Energies have no zero-point, thermal or spin–orbit terms, and none is a barrier."], "members": [{"member": "1.0 per nm², or 1/8 for each (1×1) cell of the unreconstructed face", "note": "Bonds cut: 6 Al–Ru and 1 Ru–I. Its own record lists a doubt.", "r²SCAN+rVV10": 7.46, "RPBE": 6.76, "rev-vdW-DF2": 7.82}, {"member": "4.0 per nm², or 1/2 for each (1×1) cell of the unreconstructed face", "note": "Bonds cut: 6 Al–Ru and 1 Ru–I. Its own record lists a doubt.", "r²SCAN+rVV10": 7.47, "RPBE": 6.76, "rev-vdW-DF2": 7.84}, {"member": "8.0 per nm², or 1 for each (1×1) cell of the unreconstructed face", "note": "Bonds cut: 6 Al–Ru and 2 Ru–I. Its own record lists a doubt.", "r²SCAN+rVV10": 7.23, "RPBE": 6.41, "rev-vdW-DF2": 7.59}], "agreement": {"margin": 0.03, "all methods": {"on_each_member's_sign": {"agree": 3, "disagree": 0}, "on_each_pair's_order": {"agree": 2, "disagree": 0, "too_close_to_tell": 1}}, "RPBE against r²SCAN+rVV10": {"on_each_member's_sign": {"agree": 3, "disagree": 0}, "on_each_pair's_order": {"agree": 2, "disagree": 0, "too_close_to_tell": 1}, "mean_difference": -0.743, "mean_absolute_difference_as_percent_of_the_mean_size": 10.1, "mean_absolute_difference_in_changes_between_members_as_percent_of_their_mean_size": 50.0}, "rev-vdW-DF2 against r²SCAN+rVV10": {"on_each_member's_sign": {"agree": 3, "disagree": 0}, "on_each_pair's_order": {"agree": 2, "disagree": 0, "too_close_to_tell": 1}, "mean_difference": 0.363, "mean_absolute_difference_as_percent_of_the_mean_size": 4.9, "mean_absolute_difference_in_changes_between_members_as_percent_of_their_mean_size": 4.2}}}, {"quantity": "the energy to take off AlI₃(g), in eV", "methods_and_checks": ["r²SCAN+rVV10. Each value is one local removal from the lowest structure that a search found, with ligands from within 5 Å. What stays behind was only relaxed, so a value is an upper bound, and can jump by several eV between members with the atom that was within reach and how well its hole heals. All the methods share those structures, so their agreement doesn't make such a jump a trend in etching. None has been checked against a measurement. RPBE and rev-vdW-DF2 are single points on the r²SCAN+rVV10 structures and lattice, and of those only rev-vdW-DF2 has dispersion. The cell keeps the untreated lattice, so a modified layer can be strained. Energies have no zero-point, thermal or spin–orbit terms, and none is a barrier."], "members": [{"member": "4.0 per nm², or 1/2 for each (1×1) cell of the unreconstructed face", "note": "Bonds cut: 6 Al–Ru and 6 Ru–I. It had none of its 3 ligands, and took 3 from other atoms. Its own record lists a doubt.", "r²SCAN+rVV10": 7.31, "RPBE": 5.17, "rev-vdW-DF2": 7.07}, {"member": "8.0 per nm², or 1 for each (1×1) cell of the unreconstructed face", "note": "Bonds cut: 6 Al–Ru, 6 Ru–I and 2 Al–I. It had 1 of its 3 ligands, and took 2 from other atoms. Its own record lists a doubt.", "r²SCAN+rVV10": 4.25, "RPBE": 1.06, "rev-vdW-DF2": 3.81}, {"member": "12.0 per nm², or 3/2 for each (1×1) cell of the unreconstructed face", "note": "Bonds cut: 1 Al–I. It had 3 of its 3 ligands already. Its own record lists a doubt.", "r²SCAN+rVV10": 1.25, "RPBE": 0.26, "rev-vdW-DF2": 1.1}], "agreement": {"margin": 0.03, "all methods": {"on_each_member's_sign": {"agree": 3, "disagree": 0}, "on_each_pair's_order": {"agree": 3, "disagree": 0}}, "RPBE against r²SCAN+rVV10": {"on_each_member's_sign": {"agree": 3, "disagree": 0}, "on_each_pair's_order": {"agree": 3, "disagree": 0}, "mean_difference": -2.11, "mean_absolute_difference_as_percent_of_the_mean_size": 49.3, "mean_absolute_difference_in_changes_between_members_as_percent_of_their_mean_size": 36.3}, "rev-vdW-DF2 against r²SCAN+rVV10": {"on_each_member's_sign": {"agree": 3, "disagree": 0}, "on_each_pair's_order": {"agree": 3, "disagree": 0}, "mean_difference": -0.277, "mean_absolute_difference_as_percent_of_the_mean_size": 6.5, "mean_absolute_difference_in_changes_between_members_as_percent_of_their_mean_size": 4.8}}}, {"quantity": "the energy to take off RuI₄(g), in eV", "methods_and_checks": ["r²SCAN+rVV10. Each value is one local removal from the lowest structure that a search found, with ligands from within 5 Å. What stays behind was only relaxed, so a value is an upper bound, and can jump by several eV between members with the atom that was within reach and how well its hole heals. All the methods share those structures, so their agreement doesn't make such a jump a trend in etching. None has been checked against a measurement. RPBE and rev-vdW-DF2 are single points on the r²SCAN+rVV10 structures and lattice, and of those only rev-vdW-DF2 has dispersion. The cell keeps the untreated lattice, so a modified layer can be strained. Energies have no zero-point, thermal or spin–orbit terms, and none is a barrier."], "members": [{"member": "8.0 per nm², or 1 for each (1×1) cell of the unreconstructed face", "note": "Bonds cut: 6 Al–Ru, 6 Ru–I and 4 Al–I. It had 2 of its 4 ligands, and took 2 from other atoms. With the rest in its lowest known form it would be 6.25 eV in r²SCAN+rVV10, by a run with a doubt. Its own record lists a doubt.", "r²SCAN+rVV10": 6.4, "RPBE": 2.34, "rev-vdW-DF2": 5.58}, {"member": "12.0 per nm², or 3/2 for each (1×1) cell of the unreconstructed face", "note": "Bonds cut: 2 Al–Ru, 6 Ru–I and 1 Al–I. It had 4 of its 4 ligands, but by the net change it left 1 of those behind, and took 1 from other atoms. With the rest in its lowest known form it would be 2.41 eV in r²SCAN+rVV10, by a run with a doubt. Its own record lists a doubt.", "r²SCAN+rVV10": 5.68, "RPBE": 2.3, "rev-vdW-DF2": 5.13}], "agreement": {"margin": 0.03, "all methods": {"on_each_member's_sign": {"agree": 2, "disagree": 0}, "on_each_pair's_order": {"agree": 1, "disagree": 0}}, "RPBE against r²SCAN+rVV10": {"on_each_member's_sign": {"agree": 2, "disagree": 0}, "on_each_pair's_order": {"agree": 1, "disagree": 0}, "mean_difference": -3.72, "mean_absolute_difference_as_percent_of_the_mean_size": 61.6, "mean_absolute_difference_in_changes_between_members_as_percent_of_their_mean_size": 94.4}, "rev-vdW-DF2 against r²SCAN+rVV10": {"on_each_member's_sign": {"agree": 2, "disagree": 0}, "on_each_pair's_order": {"agree": 1, "disagree": 0}, "mean_difference": -0.685, "mean_absolute_difference_as_percent_of_the_mean_size": 11.3, "mean_absolute_difference_in_changes_between_members_as_percent_of_their_mean_size": 37.5}}}]}